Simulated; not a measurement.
{"formula": "Na4Rh3VS8", "space_group": "R-3m", "property": "magnetocrystalline anisotropy and orbital moments", "method": {"name": "r²SCAN with spin–orbit coupling, in the projected form, by second variation", "program": "dft", "known_error": "Our tests hardly cover such a crystal, and so don't give its error. r²SCAN has no unique form for spins that can tilt. On 60 random magnets with small cells, in the DFT code but with older PAW data and coarser k-meshes, the spin–orbit part in its multicollinear form, which we trust less, differed from the projected form's by a median of 21%, and had the other sign for 6. In the projected form, second variation came within 10% of self-consistent runs for 56 of the 58 of those that had both."}, "notes": ["These values belong to the calculated collinear order, which may well not be the real one, and another order would have others.", "The anisotropy is for 0 K, and includes the dipolar energy. We haven't tested the orbital moments against measurements.", "The remaining notes are on the crystal's structure and ground state.", "r²SCAN can choose the wrong magnetic order, or give one to a crystal that really has none."], "caution": "Some of these results are doubtful; see the notes after them.", "structure": {"cell": {"a": 7.204, "c": 18.997}, "sites": [["Na", "3a", 0, 0, 0], ["Na", "9e", 0.5, 0, 0], ["Rh", "9d", 0.5, 0, 0.5], ["V", "3b", 0, 0, 0.5], ["S", "6c", 0, 0, 0.2294], ["S", "18h", 0.1641, 0.8359, 0.1007]], "relaxed_in": "r²SCAN", "starting_structure": "a calculated one from the Alexandria database"}, "values": {"anisotropy_constant_MJ_per_m3": -0.11, "anisotropy_energy_meV_per_magnetic_atom": -0.19, "easy_plane_at_right_angles_to": "[0.14 0.27 1]", "direction_is_clear_of_the_known_error": null, "orbital_moments_μB": {"spins along [0.14 0.27 1]": {"Rh": 0.002, "V": -0.021}, "spins along a": {"Rh": -0.002, "V": -0.04}}}, "ground_state": {"method": "r²SCAN", "program": "dft", "energy_above_hull_meV_per_atom": 21, "magnetic_order": "antiferromagnetic"}, "notes_on_the_results": {"notes": ["In the calculated order, spins are opposed in 2/3 of the V–V pairs at 7.20 Å and in 1/3 at 7.58 Å. The real crystal's pattern can be another.", "These values may be far off, even in sign, since it is an insulator whose V has 2 of one spin's d orbitals, and none of the other's, over 80% full.", "Spin–orbit coupling is added to the collinear state by second variation. In r²SCAN the spin moments within atomic spheres are V ±1.71 μB. Without spin–orbit coupling, and on a rough k-mesh, the gap is about 0.6 eV.", "The spins come out lying in the plane at right angles to [0.14 0.27 1]. Along [0.14 0.27 1] they cost 0.189 meV per magnetic atom more, so K = −0.106 MJ/m³. In our tests on insulators semilocal functionals have missed by as much as this K, so which direction is easiest is in some doubt. The order has less symmetry than the crystal, and this is for the domain whose spins are reversed by the shortest step along [110] and kept by that along a.", "In meV per magnetic atom, the energy along a less that along [0.14 0.27 1] is made of −0.187 from spin–orbit coupling in second variation and −0.001 from the dipolar fields between the atoms (without a sample's shape). Half the change in each element's spin–orbit energy is Na +0.000, Rh −0.029, V −0.139, S −0.009. That splits what two elements cause together equally between them, and would add up to the first part if second order were exact.", "Orbital moments are means over a site's atoms, projected on orthogonalised (Löwdin) atomic orbitals, in second variation, and positive where parallel to the atom's spin.", "The dipolar part is summed over the spin density of the run without spin–orbit coupling. It leaves out each atom's field on itself, taking an atom to be all the points that lie nearest to it. With touching spheres as the atoms, it would be −0.002 meV per magnetic atom, in place of −0.001.", "In its projected form, r²SCAN sees the spin density only along the direction that is being tested, so a tilt of the spins away from that direction has no exchange field.", "The finest k-mesh has 240 points, with a smearing of 0.05 eV. The directions are compared by their free energies at that smearing. The PAW data and the cutoff, of 495 eV, are the defaults of the DFT code.", "The remaining notes are on the crystal's structure and ground state.", "Without a U, the gap in r²SCAN of a compound with moments on an open d shell can be several times too narrow."]}, "run_times": {"this_property": ["r²SCAN single point (32 atoms, 30 k-points, spin-polarised): 39 s on 8 vCPUs (Intel Xeon).", "NumPy and SciPy, dipolar sum over the spin density: 28 s on 8 vCPUs (Intel Xeon).", "r²SCAN single point with force-theorem magnetic anisotropy, continued from the converged state, 2 runs (32 atoms, 30 k-points, spin-polarised): 1.8 min and 5.3 min (240-point k-mesh for the non-self-consistent bands) on 8 vCPUs (Intel Xeon).", "Together these used 66 vCPU-minutes."]}}